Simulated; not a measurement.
{"formula": "K3Mg2F7", "space_group": "I4/mmm", "property": "spin–orbit splittings at the band edges", "method": {"name": "r²SCAN with spin–orbit coupling", "program": "dft", "known_error": "In our tests on 11 semiconductors with no atom heavier than tellurium, r²SCAN's split-off energies were typically 5% under the measured ones (in Carrier and Wei, arXiv:cond-mat/0403409), while its gaps are usually too narrow, and its spin splittings have had only one test against measurement (Sakano et al., arXiv:1205.3005)."}, "notes": ["The bands, and so the gap, were made self-consistent with spin–orbit coupling, with no atom moved.", "The crystal has an inversion, which with time reversal keeps every level twofold, so no band's spins are split.", "Coordinates of k are in the reciprocal axes of the conventional cell.", "The remaining notes are on the crystal's structure and ground state.", "The gap of a halide in r²SCAN is typically 25 to 35% too narrow, by our tests."], "values": {"r²SCAN_gap_without_the_coupling_eV": 7.68, "r²SCAN_gap_with_the_coupling_eV": 7.68, "valence_top_at": "zone-boundary point k = (0.5, 0.5, 0)", "conduction_bottom_at": "Γ", "valence_spin_splitting_meV": 0, "valence_spin_splitting_coefficient_α_eV_Å": 0, "conduction_spin_splitting_meV": 0, "conduction_spin_splitting_coefficient_α_eV_Å": 0}, "structure": {"cell": {"a": 3.971, "c": 21.065}, "sites": [["K", "2a", 0, 0, 0], ["K", "4e", 0, 0, 0.186], ["Mg", "4e", 0, 0, 0.4049], ["F", "2b", 0, 0, 0.5], ["F", "4e", 0, 0, 0.3105], ["F", "8g", 0, 0.5, 0.0943]], "relaxed_in": "r²SCAN", "starting_structure": "a calculated one, made by putting other elements into a structure from the Materials Project or the Crystallography Open Database and relaxing it with the learned potential PET-OMat"}, "ground_state": {"method": "r²SCAN", "program": "dft", "energy_above_hull_meV_per_atom": 0, "magnetic_order": "none"}, "notes_on_the_results": {"notes": ["Without the coupling, neither edge is a threefold level that lies clear of the other bands, so no split-off energy is given."]}, "run_times": {"this_property": ["r²SCAN+SOC single point with band energies (12 atoms, 64 k-points, with a search for the band edges over many further k-points): 8 s on 16 vCPUs (AMD EPYC)."]}}